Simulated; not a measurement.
{"formula": "Zr2TiPt4Sb4", "space_group": "I-42m", "property": "Bader charges", "method": {"name": "r²SCAN, with Bader's analysis of the density", "program": "our DFT code", "known_error": "In our tests on over 100 crystals, our DFT code's and VASP's mean charges of an element differed by 0.01 e in the median, and by about 0.3 e at most, in perchlorates, where our DFT code's match a calculation with all the electrons."}, "notes": ["Sites are numbered by element in the order of the structure's list, and are given only where an element's atoms differ by 0.05 e or more.", "A Bader charge is not an oxidation state: in a salt it's usually smaller, and in an alloy it also counts how the atoms share the space.", "Our own script averages the atoms' charges, and gives any maximum of the density on a bond between two like atoms of a non-metal or metalloid to those atoms.", "The values leave out spin–orbit coupling."], "caution": "The crystal's structure or ground state is in some doubt; see the notes after the results.", "values": {"mean_charges_e": {"Zr": 1.75, "Ti": 1.58, "Pt": -1.41, "Sb": 0.14}, "charges_of_unlike_sites_e": {"Sb1": 0.1, "Sb2": 0.18}, "mean_basin_volumes_Å3": {"Zr": 14.2, "Ti": 10.8, "Pt": 26.2, "Sb": 26.1}}, "structure": {"cell": {"a": 6.315, "c": 12.45}, "sites": [["Zr", "4d", 0, 0.5, 0.25], ["Ti", "2a", 0, 0, 0], ["Pt", "8i", 0.2294, 0.2294, 0.127], ["Sb", "4c", 0, 0.5, 0], ["Sb", "4e", 0, 0, 0.2682]], "relaxed_in": "r²SCAN", "starting_structure": "a calculated one from the Open Quantum Materials Database"}, "ground_state": {"method": "r²SCAN", "program": "our DFT code", "energy_above_hull_meV_per_atom": 4, "magnetic_order": "none"}, "notes_on_the_results": {"notes": ["The remaining notes are on the crystal's structure and ground state.", "Without spin–orbit coupling, a narrow gap in r²SCAN of a compound of Sb, Te, Hg or Tl can be too wide as well as too narrow."]}, "run_times": {"this_property": ["Our DFT code, r²SCAN single point with Bader charges (11 atoms, 147 k-points): 26 s on 4 vCPUs (AMD EPYC)."]}}